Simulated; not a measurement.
{"fragment": "cyclo[C(CH3)CH(SiI)CHCHCH]", "formula": "SiC6H7I", "face": "ScSi(010)", "about": "Part of a network of reactions for the thermal atomic layer deposition of ScSi on itself. The slab was cut from the crystal at rev-vdW-DF2's lattice (a = 3.975, b = 9.870, c = 3.658 Å), and is 7.6 Å thick, with its lowest 50% of atoms held and Sc and Si outermost. In rev-vdW-DF2 it had the lowest surface energy of 26 endings of 9 low-index faces that aren't polar, each in its smallest cell, at chemical potentials midway between those of the film's equilibria with its two neighbouring solids. In rev-vdW-DF2's tests of this slab with Cl, CO and an adatom, a finer k-mesh than the energies' moved an energy of adsorption by up to 0.01 eV (0.6%), a wider cell (where the site was the same) by 0.007 eV (0.3%), and more held layers by 0.02 eV (1.1%), where the percentages are of those energies' mean size. Its low work function can bring the program's warning of density in the vacuum, but 7.5 Å more vacuum moved the energies of HN(CH₃)₂, CH₃ and Br by at most 0.001 eV (0.1% of their binding).", "method": "Plane-wave PAW DFT. rev-vdW-DF2 made the structures and vibrations, from starts that learned potentials proposed, and r²SCAN+rVV10, optB88-vdW and RPBE are single points on those structures. optB88-vdW is close kin to rev-vdW-DF2, so their agreement shows little, and RPBE has no dispersion, so it binds large fragments too weakly. A star marks what is adsorbed. Each fragment is alone in its cell on a clean face, where a film that grows is crowded and rough. Energies are electronic, with no zero-point energy unless they say so. The slab is Sc32Si32, with its lowest 32 atoms held, in a cell of 1.16 nm² by 25 Å, with a dipole correction. Its k-mesh is 2×2 shifted for structures and 3×3 for energies, which are extrapolated from a Gaussian smearing of 0.2 eV. Each energy had a search for lower electronic states. rev-vdW-DF2's also tested for a magnet, and the other methods have spin only where it found one. Free molecules and solids were relaxed in rev-vdW-DF2 too, in cells and meshes of their own, and each method has one cutoff for them and the slab. Atoms count as bonded within 1.22 times the sum of their covalent radii plus 0.1 Å, and hollows of different stacking aren't told apart. Wavenumbers are with the slab held still, so by the reduced mass the stretch of a bond to one of its atoms is too low, by up to about half where that atom is much the lighter.", "search": "The learned potential PET-MAD relaxed 112 starts, which were made by docking it at random sites. It then tried 96 changes to the lowest. Another learned potential relaxed 144 more starts. DFT relaxed 5 of the proposed structures.", "known_errors": ["Against 9 binding energies of H, O and small molecules on Ru, Rh and Ir, derived from measurements, the mean absolute error was 0.33 eV (29% of the mean size) in rev-vdW-DF2, 0.49 (43%) in r²SCAN+rVV10, 0.33 (29%) in optB88-vdW and 0.29 (25%) in RPBE. In rev-vdW-DF2, all of them were too strong. RPBE's error is mostly that of NH₃ and two alkanes, which it binds too weakly or not at all. In rev-vdW-DF2, 7 differences between them of over 0.2 eV (0.61 on average) were 25% off, and 100% had the right sign. So rev-vdW-DF2 missed our pass mark (0.2 eV and 25%, with differences under 50% off and 85% right in sign). Trends between faces are barely tested. No measured case had a halogen, a precursor or a large ligand, or was on Mo or a compound.", "A random 75 early fragments were searched again, about three times as hard and from another seed. In rev-vdW-DF2 that found a state over 0.1 eV lower (3% of a mean formation energy) in 6 of them, by at most 0.8 eV. The larger ones among them had had about 50 to 65 starts on PET-MAD, where later ones have 112."], "first_starts_that_became_something_else_on_PET-MAD": {"cyclo[C(CH3)CH(Si)CHCHCH]* + I*": 58, "[CH3][C]1[CH][CH][CH]2[CH]1[Si]2[I]*": 15, "(MeCp)* + I* + Si*": 15, "[CH3][C]12[CH][CH][CH][CH]1[Si]2[I]*": 8, "others": 13}, "formation_energy_eV": {"reaction": "6 CH4(g) + SiH4(g) + HI(g) → cyclo[C(CH3)CH(SiI)CHCHCH]* + 11 H2(g)", "rev-vdW-DF2": 4.57, "r²SCAN+rVV10": 5.55, "optB88-vdW": 4.43, "RPBE": 7.08, "range": "2.65 eV, 49% of their mean size (1.12 eV without RPBE)", "signs": "agree"}, "in_rev-vdW-DF2": {"bonded": "C to 1 Sc (×3); H to 1 Sc; Si to 2 Sc; I to 2 Sc", "bonds_to_the_slab_Å": {"C8–Sc(s)": [2.59], "C10–Sc(s)": [2.34], "C12–Sc(s)": [2.6], "H13–Sc(s)": [2.2], "Si14–Sc(s)": [3.04, 3.23], "I15–Sc(s)": [2.99, 3.15]}, "own_bonds_Å": {"C1–C5": 1.49, "C5–C6": 1.38, "C6–C8": 1.43, "C8–C10": 1.42, "C5–C12": 1.49, "C10–C12": 1.5, "C12–H13": 1.2, "C12–Si14": 2.01, "Si14–I15": 2.95}, "bader_charge_e": -1.44, "bader_charges_e": {"C1": 0.03, "C5": -0.01, "C6": -0.06, "C8": -0.21, "C10": -0.27, "C12": -0.65, "Si14": 0.32, "I15": -0.58}, "work_function_eV": {"clean": 2.93, "with_it": 3.66}, "d_band_centre_of_the_bonded_atoms_when_clean_eV": 1.38, "largest_move_of_a_slab_atom_Å": 0.29, "wavenumbers_cm-1": "39 43 52 81 83 99 117 149 155 209 219 234 272 329 385 515 564 615 630 749 793 806 833 900 933 992 1009 1033 1053 1190 1220 1232 1320 1355 1358 1412 1422 1497 1833 2845 2902 2958 3007 3050 3093", "structure_Å": "C1 0.00 0.00 3.72; H2 0.39 0.87 4.28; H3 -0.64 0.39 2.90; H4 -0.67 -0.56 4.39; C5 1.12 -0.84 3.22; C6 2.45 -0.49 3.27; H7 2.83 0.41 3.76; C8 3.26 -1.46 2.61; H9 4.34 -1.59 2.74; C10 2.39 -2.44 2.07; H11 2.73 -3.48 1.89; C12 0.98 -2.10 2.44; H13 0.37 -1.73 1.48; Si14 -0.18 -3.73 2.62; I15 -2.65 -2.12 2.56; Sc(s) 3.74 -0.56 0.22; Sc(s) 1.35 -3.10 0.07; Sc(s) -0.99 -5.67 0.17; Sc(s) -3.97 -3.11 0.07; Sc(s) -1.62 -0.47 0.08"}, "doubts": ["Some of these results are doubtful; see the notes after them."], "notes_on_the_results": {"doubts": ["In DFT 4 of its 5 starts didn't stay whole, and the lowest of those became cyclo[C(CH3)C(SiHI)CHCHCH]*, so this minimum may be a high and short-lived one, whose energy is no guide to how strongly the face binds it."]}, "run_times": ["a search for a fragment's poses with the learned potential PET-MAD (79 atoms): 1,040 s on 16 vCPUs (AMD EPYC).", "relaxations with a learned potential, and not DFT (79 atoms): 28 s on one shared H100.", "rev-vdW-DF2 relaxation of a slab, 6 runs (64 to 79 atoms): 66 to 592 s each on 16 vCPUs (AMD EPYC, Intel Xeon).", "rev-vdW-DF2 single point on a slab, with a search for lower electronic states, 3 runs (64 to 79 atoms): 26 to 250 s each on 16 vCPUs (AMD EPYC, Intel Xeon).", "r²SCAN+rVV10 single point on a slab, with a search for lower electronic states, 2 runs (64 to 79 atoms): 99 to 345 s each on 16 vCPUs (AMD EPYC, Intel Xeon).", "optB88-vdW single point on a slab, with a search for lower electronic states, 2 runs (64 to 79 atoms): 34 to 66 s each on 16 vCPUs (AMD EPYC).", "RPBE single point on a slab, with a search for lower electronic states, 2 runs (64 to 79 atoms): 48 to 51 s each on 16 vCPUs (Intel Xeon).", "rev-vdW-DF2 force constants of an adsorbate by finite differences in the DFT code, 3 runs (79 atoms): 475 to 1,248 s each on 16 vCPUs (AMD EPYC, Intel Xeon)."]}